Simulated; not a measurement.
{"formula": "LaPd6Si4", "space_group": "P-6m2", "property": "optical response and colour of a metal", "method": {"name": "r²SCAN", "program": "dft", "known_error": "In our tests on 21 metals, its reflectance near 633 nm missed the measured one by 4 percentage points in the median, but by 19 to 28 in copper, TiN and AuAl₂, and in an earlier test by 38 in VN."}, "notes": ["The spectrum is that of independent particles, without local fields or spin–orbit coupling. The free electrons' damping isn't calculated, but taken as 0.1 eV. The transitions between bands are smeared by 0.1 eV, and their lifetimes, which would smooth peaks and dips, are left out.", "A reflectance is a flat surface's at normal incidence, and the colour is that of its mirror reflection in daylight. They and ε are means over polarisations. The film is free-standing and has that mean ε, and the sunlight is AM1.5G. The sphere is far smaller than the wavelength, and a value for a range is a mean over photon energy.", "r²SCAN misplaces the f levels of La, so the transitions from or to them are unreliable.", "The lowest plasmon is taken as the first energy at which ε₁ rises through zero with an ε₂ under 2, or under 5 if that zero is sharp. The strongest peak of energy loss can lie far higher. Over 8 eV ε₁ often grazes zero, so the plasmon can be many eV wide, and another zero could have counted. Its energy hasn't been tested against measurement."], "structure": {"cell": {"a": 7.074, "c": 4}, "sites": [["La", "1a", 0, 0, 0], ["Pd", "3j", 0.5335, 0.4665, 0], ["Pd", "3k", 0.2001, 0.7999, 0.5], ["Si", "1c", "1/3", "2/3", 0], ["Si", "3k", 0.7993, 0.2007, 0.5]], "relaxed_in": "r²SCAN", "starting_structure": "a calculated one from the Alexandria database"}, "values": {"unscreened_plasma_energy_of_free_electrons_eV": 3.71, "least_unscreened_plasma_energy_over_polarisations_eV": 3.29, "polarisation_of_plasmon_and_onset": "along c", "lowest_plasmon_eV": 16.36, "interband_onset_eV": null, "reflectance_percent": {"450 nm": 47, "550 nm": 44, "633 nm": 48, "650 nm": 50}, "permittivity_at_633_nm": {"ε1": -0.64, "ε2": 13}, "interband_ε2": {"0.5 eV": 88, "0.75 eV": 46, "1 eV": 35, "1.25 eV": 28, "1.5 eV": 18, "2 eV": 13, "3 eV": 12, "5 eV": 8.0}, "plasmonic_quality_−ε1/ε2_at_633_nm": 0.05, "colour_CIELAB": {"L*": 73, "a*": 3, "b*": -2, "C*": 3}, "sunlight_absorbed_by_an_opaque_piece_percent": 43, "daylight_through_a_10_nm_film_percent": 33, "width_of_hyperbolic_range_eV": 0.0, "absorption_of_a_small_sphere_in_water_um2_per_um3": {"400 to 700 nm": 18, "700 to 1350 nm": 6.4}, "mean_interband_ε2_from_800_to_2500_nm": 38}, "ground_state": {"method": "r²SCAN", "program": "dft", "energy_above_hull_meV_per_atom": 19, "magnetic_order": "none"}, "notes_on_the_results": {"notes": ["The free electrons' plasma energy is 3.71 eV (3.3 across c and 4.4 along c). The plasmon is given for light polarised along c, where the crystal conducts best. That polarisation's ε₁ first rises through zero at 2.06 eV, but with an ε₂ of 8.8 that is too damped to count as a plasmon. The lowest zero that is sharp, or has little loss, is the plasmon at 16.36 eV.", "For light polarised along c, the ε₂ of the transitions between bands is already over 1 at 0.3 eV, the lowest energy that is looked at, so no onset is given. A clear window, in which it stays under 1 just above the plasmon, is looked for only where the plasmon lies under 5 eV.", "At 633 nm, depending on the polarisation, it reflects 49% across c and 46% along c, a contrast of 3 points.", "The absorption of a small sphere of it in water has no strong, clear peak between 0.5 and 5 eV, but rises to 52 μm² per μm³ by 5 eV. The sphere's plasmon needs ε₁ near −3.5 and a small ε₂.", "From 4.84 eV to 5.39 eV, ε₁ is negative for one polarisation and positive for another, and that is the widest of several such stretches. But to count as hyperbolic it has to be larger in size than ε₂ in both, and no such range is 0.05 eV wide. Within that stretch it comes nearest at 5.20 eV, where ε is 0.96 + 7.5i across c and −0.63 + 8.8i along c."]}, "run_times": {"this_property": ["r²SCAN single point with independent-particle optics (11 atoms, 396 k-points, 95 empty bands, k·p interpolation between the k-points): 36 min on 4 vCPUs (AMD EPYC)."]}}